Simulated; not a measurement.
{"formula": "Ag5Pd2F12", "space_group": "P-1", "property": "band gap", "method": {"name": "HSE06, without phonons or spin–orbit coupling", "program": "dft", "known_error": "In our one test on a magnet of a 4d or 5d metal HSE06's gap was about 2 eV wider than the measured one, and in 44 magnetic insulators of 3d metals it missed by 0.7 eV on average."}, "notes": ["Whether the gap is direct is judged in the zone of the magnetic cell, which is twice as large as the crystal's primitive cell and folds its bands.", "The remaining notes are on the crystal's structure and ground state.", "r²SCAN can choose the wrong magnetic order, or give one to a crystal that really has none."], "structure": {"cell": {"a": 6.393, "b": 6.991, "c": 7.39, "alpha": 74.31, "beta": 89.75, "gamma": 62.83}, "sites": [["Ag", "1a", 0, 0, 0], ["Ag", "2i", 0.2937, 0.4144, 0.1059], ["Ag", "2i", 0.3015, 0.3963, 0.7103], ["Pd", "2i", 0.2527, 0.0004, 0.4971], ["F", "2i", 0.0153, 0.0084, 0.6749], ["F", "2i", 0.0956, 0.3285, 0.4039], ["F", "2i", 0.0987, 0.2637, 0.9472], ["F", "2i", 0.3626, 0.7359, 0.0545], ["F", "2i", 0.4237, 0.6726, 0.5909], ["F", "2i", 0.4873, 0.9935, 0.313]], "relaxed_in": "r²SCAN", "starting_structure": "a calculated one from the Alexandria database"}, "values": {"band_gap_eV": 1.82, "gap_type": "direct", "least_direct_gap_eV": 1.82, "sizes_of_the_largest_moments_within_atomic_spheres_μB": {"Pd": 0.65, "Ag": 0.58, "F": 0.12}}, "ground_state": {"method": "r²SCAN", "program": "dft", "energy_above_hull_meV_per_atom": 53, "band_gap_eV": 0.62, "magnetic_order": "antiferromagnetic"}, "notes_on_the_results": {"notes": ["The remaining notes are on the crystal's structure and ground state.", "The crystal's relaxation began in space group C2/m with 19 atoms in the primitive cell, and didn't keep that symmetry."]}, "run_times": {"this_property": ["HSE06 single point with band energies (38 atoms, 12 k-points, bands at 7 k-points, spin-polarised): 64 s on 32 vCPUs (AMD EPYC)."]}}